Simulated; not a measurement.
{"formula": "Na2CeAcTe4", "space_group": "P2/m", "property": "band gap", "method": {"name": "HSE06, without phonons or spin–orbit coupling", "program": "dft", "known_error": "We have no test on such magnets, and in our tests on 44 magnetic insulators of 3d metals HSE06 missed the measured gap by 0.7 eV on average."}, "notes": ["Whether the gap is direct is judged in the zone of the magnetic cell, which is twice as large as the crystal's primitive cell and folds its bands.", "Spin–orbit coupling, which is left out, splits a partly filled f shell, and may change this gap markedly.", "The remaining notes are on the crystal's structure and ground state.", "r²SCAN leaves the 4f electron of trivalent Ce at the Fermi level, which can make an insulator a metal. A partly filled 4f shell has several states in r²SCAN, and a calculation can end in one that is up to 0.1 eV per atom above the lowest.", "r²SCAN+rVV10 can choose the wrong magnetic order, or give one to a crystal that really has none."], "values": {"band_gap_eV": 2.15, "gap_type": "indirect, but nearly direct", "least_direct_gap_eV": 2.17, "band_gap_with_spin_orbit_eV": null}, "structure": {"cell": {"a": 7.892, "b": 4.663, "c": 8.082, "beta": 110.01}, "sites": [["Na", "1a", 0, 0, 0], ["Na", "1f", 0, 0.5, 0.5], ["Ce", "1e", 0.5, 0.5, 0], ["Ac", "1g", 0.5, 0, 0.5], ["Te", "2m", 0.2545, 0, 0.7597], ["Te", "2n", 0.249, 0.5, 0.2406]], "relaxed_in": "r²SCAN+rVV10", "starting_structure": "a calculated one from the Alexandria database"}, "ground_state": {"method": "r²SCAN+rVV10", "program": "dft", "energy_above_hull_meV_per_atom": 4, "band_gap_eV": 1.06, "band_gap_with_spin_orbit_eV": 1.0, "magnetic_order": "antiferromagnetic"}, "notes_on_the_results": {"notes": ["HSE06 with spin–orbit coupling isn't set up here for magnets. The change that the coupling makes in r²SCAN+rVV10 would leave a gap of 2.10 eV, but what it does to this partly filled shell there needn't hold in HSE06."]}, "run_times": {"this_property": ["HSE06 single point with band energies (16 atoms, 8 k-points, bands at 5 k-points, spin-polarised): 10 min on 32 vCPUs (Intel Xeon)."]}}